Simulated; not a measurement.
{"formula": "Mn9Au31", "space_group": "P4/m", "property": "Bader charges", "method": {"name": "r²SCAN, with Bader's analysis of the density", "program": "our DFT code", "known_error": "In our tests on over 100 crystals, our DFT code's and VASP's mean charges of an element differed by 0.01 e in the median, and by about 0.3 e at most, in perchlorates, where our DFT code's match a calculation with all the electrons."}, "notes": ["Sites are numbered by element in the order of the structure's list, and are given only where an element's atoms differ by 0.05 e or more.", "A Bader charge is not an oxidation state: in a salt it's usually smaller, and in an alloy it also counts how the atoms share the space.", "Our own script averages the atoms' charges, and gives any maximum of the density on a bond between two like atoms of a non-metal or metalloid to those atoms.", "Electrons between the atoms, as in an electride, count as an atom's unless the density has a maximum there.", "The values leave out spin–orbit coupling.", "The remaining notes are on the crystal's structure and ground state.", "r²SCAN can give a metal moments that are too large, or that the real one lacks, and can choose the wrong order."], "caution": "The crystal's structure or ground state is in some doubt; see the notes after the results.", "values": {"mean_charges_e": {"Mn": 1.08, "Au": -0.31}, "charges_of_unlike_sites_e": {"Au1": -0.32, "Au2": -0.34, "Au3": -0.28, "Au4": -0.28, "Au5": -0.35, "Au6": -0.27, "Au7": -0.35, "Au8": -0.29, "Au9": -0.35}, "mean_basin_volumes_Å3": {"Mn": 11.1, "Au": 18.7}}, "structure": {"cell": {"a": 12.986, "c": 4.034}, "sites": [["Mn", "1a", 0, 0, 0], ["Mn", "4j", 0.2975, 0.3981, 0], ["Mn", "4k", 0.0502, 0.6517, 0.5], ["Au", "1c", 0.5, 0.5, 0], ["Au", "2e", 0, 0.5, 0], ["Au", "4j", 0.0986, 0.3027, 0], ["Au", "4j", 0.0987, 0.7989, 0], ["Au", "4j", 0.1994, 0.5997, 0], ["Au", "4k", 0.048, 0.1491, 0.5], ["Au", "4k", 0.1503, 0.4506, 0.5], ["Au", "4k", 0.2532, 0.2518, 0.5], ["Au", "4k", 0.3509, 0.5479, 0.5]], "relaxed_in": "r²SCAN", "starting_structure": "a measured one from the Crystallography Open Database"}, "ground_state": {"method": "r²SCAN", "program": "our DFT code", "energy_above_hull_meV_per_atom": 6, "magnetic_order": "antiferromagnetic"}, "notes_on_the_results": {"notes": ["The remaining notes are on the crystal's structure and ground state.", "Its volume ends 7% larger than in the measured structure from which it began, which is beyond the usual error."]}, "run_times": {"this_property": ["Our DFT code, r²SCAN single point with Bader charges (80 atoms, 64 k-points, spin-polarised): 23 min on 32 vCPUs (Intel Xeon)."]}}